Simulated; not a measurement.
{"material": "amorphous As₂₀Se₈₀", "family": "selector and phase-change alloys", "design": {"base": "Se", "second": "As", "second_percent": 20, "third": null, "third_percent": 0, "fourth": null, "fourth_percent": 0}, "nominal_atomic_percent": {"As": 20.0, "Se": 80.0}, "method": "One cell of this glass, which learned potentials quenched from the melt and DFT then relaxed. One cell's values scatter about the glass's. The melts were cooled under a load, which was chosen to bring six trial glasses near their measured densities. So fast a quench leaves more disorder than a real glass has, and the composition may really crystallise or unmix. VASP then calculated the cells in r²SCAN+rVV10 at one k-point, without spin. A cell counts as relaxed if no force is over 0.15 eV/Å. A learned potential proposes how the ions follow a strain or a field, and directions in which it slides are pinned. That can leave one cell's modulus a fifth too high. The moduli are Voigt's averages, an upper bound. Neighbours are counted within 0.4 Å of the sum of their covalent radii but not across four-membered rings, and their means are over the atoms. The mean bond length averages each kind of bond's median. The formation energy is from the elements' crystals and molecules, whose runs had their own cutoff and k-meshes, with no correction. The electrons' responses are plain r²SCAN's. The spectrum is of independent electrons on a finer mesh, with the empty bands raised by HSE06's shift. Tauc's line is fitted where α is 100,000 to 400,000 per cm. The index is at 1550 nm, from that spectrum alone. The index leaves out the defects' absorption, below the Tauc gap or under 0.25 eV in r²SCAN. A nearly gapless cell's index can be a fifth from the others'.", "check_against_measurements": {"summary": "Against measurements on chalcogenide films and glasses, this method's mean error, and its root-mean-square error in a change, were: density 3% low and 4% (32 cases, and 1 with no value); Young's modulus 14% low and 20% (32 cases); index 7% high and 11% (18 cases); dielectric constant κ 4% high and 24% (8 cases, and 2 with no value); Tauc gap 22% low and 29% (27 cases). Over amorphous materials of all sorts, they were 1% high and 2% for 50 bond lengths, and 1% high and 13% for 53 coordination numbers. Between like materials the Tauc gap did no better than predicting no change. There were too few cases to judge dielectric constant κ. No formation energy or thermal conductivity was compared.", "properties": {"density": {"bar": "met", "least_change_taken_as_resolved": "10%"}, "Young's modulus": {"bar": "missed, with an error in a change of 20%, against a bar of 13% and 44% for predicting no change", "least_change_taken_as_resolved": "22%"}, "refractive index": {"bar": "missed, with an error in a change of 11%, against a bar of 3.5% and 22% for predicting no change", "least_change_taken_as_resolved": "13%"}, "mean bond length": {"bar": "missed, with an error in a change of 2.7% among films, against a bar of 2% and 22% for predicting no change", "least_change_taken_as_resolved": "4%"}, "mean coordination number": {"bar": "missed, with an error in a change of 13% (15% among films), against a bar of 10% and 69% for predicting no change", "least_change_taken_as_resolved": "17%"}}, "failed": {"Tauc gap, between like materials": "an error in a change of 29%, against a bar of 9% and 24% for predicting no change"}}, "atoms_in_the_cell": {"As": 20, "Se": 80}, "density_g_per_cm3": 4.216, "youngs_modulus_gpa": 11.369, "mean_coordination": 2.2, "mean_bond_length_angstrom": 2.393, "formation_energy_ev_per_atom": 0.027, "bulk_modulus_gpa": 9.927, "shear_modulus_gpa": 4.342, "failures": [], "structure_from_the_learned_potential": {"cubic_cell_side_angstrom": 14.5, "positions_angstrom": {"As": [[11.694, 10.062, 8.419], [11.125, 6.887, 12.742], [11.342, 2.77, 5.597], [11.212, 5.392, 7.596], [13.968, 4.448, 3.336], [14.319, 7.341, 1.677], [13.483, 7.313, 9.657], [6.405, 9.403, 13.078], [2.819, 4.281, 5.292], [7.203, 5.369, 4.735], [9.698, 0.686, 3.119], [3.548, 12.817, 3.585], [8.833, 5.706, 10.076], [6.328, 1.506, 7.67], [2.906, 9.569, 4.276], [13.778, 2.264, 12.911], [0.582, 1.674, 5.46], [4.169, 13.952, 6.462], [14.325, 10.775, 6.054], [1.221, 3.059, 10.515]], "Se": [[13.185, 6.77, 7.348], [8.403, 10.961, 10.429], [11.415, 2.332, 9.691], [4.396, 2.794, 12.592], [7.755, 13.155, 10.877], [9.489, 2.769, 8.437], [4.762, 2.995, 4.728], [2.151, 9.734, 11.161], [13.948, 5.06, 0.995], [12.994, 12.183, 1.372], [2.345, 2.453, 6.901], [10.808, 5.091, 5.211], [8.133, 11.029, 8.052], [14.332, 6.664, 4.068], [2.466, 12.029, 11.147], [10.62, 13.734, 8.834], [6.136, 5.796, 13.492], [14.368, 12.976, 5.016], [11.548, 10.454, 12.89], [7.885, 0.21, 6.371], [12.345, 12.212, 9.314], [8.892, 7.367, 11.813], [7.853, 7.121, 3.215], [2.196, 7.509, 1.177], [14.032, 14.296, 6.932], [11.772, 1.983, 3.376], [6.903, 9.076, 7.724], [3.271, 7.409, 3.37], [5.998, 4.832, 7.891], [0.499, 7.431, 13.351], [9.212, 8.386, 4.652], [0.455, 9.844, 3.917], [8.256, 9.799, 0.101], [5.405, 13.968, 8.514], [1.725, 3.473, 3.3], [5.236, 12.196, 5.221], [10.553, 6.919, 0.606], [8.605, 3.848, 1.623], [12.407, 10.06, 0.531], [14.14, 1.486, 0.677], [7.942, 2.931, 14.084], [13.951, 9.633, 9.185], [2.653, 12.253, 7.212], [3.946, 4.757, 13.717], [5.706, 7.746, 0.216], [3.071, 9.008, 7.773], [5.661, 4.444, 3.114], [7.194, 13.692, 14.381], [0.663, 0.885, 11.478], [1.229, 13.448, 8.569], [8.143, 10.47, 4.534], [6.878, 13.383, 2.181], [3.647, 3.13, 10.396], [0.843, 4.069, 12.678], [4.934, 11.23, 13.788], [12.2, 4.397, 10.492], [8.38, 1.907, 4.777], [9.85, 14.184, 11.02], [4.965, 9.418, 9.073], [11.31, 4.483, 12.717], [8.916, 0.771, 14.028], [9.526, 6.992, 8.139], [13.657, 3.33, 6.349], [9.527, 11.478, 13.561], [5.571, 6.433, 6.176], [9.549, 11.622, 3.037], [11.979, 10.311, 6.006], [1.293, 6.572, 10.037], [10.552, 13.306, 4.349], [1.73, 13.268, 14.292], [4.773, 14.479, 2.372], [0.832, 11.936, 1.511], [3.753, 10.768, 2.345], [6.426, 5.97, 9.884], [7.52, 2.159, 9.678], [1.891, 0.853, 0.837], [4.747, 12.352, 11.748], [10.822, 4.684, 1.34], [2.421, 6.754, 7.987], [0.503, 9.696, 12.93]]}}, "structure_relaxed_by_dft": {"cubic_cell_side_angstrom": 14.548, "positions_angstrom": {"As": [[11.57, 10.165, 8.357], [11.156, 6.667, 12.71], [11.246, 2.872, 5.445], [11.033, 5.527, 7.275], [14.053, 4.473, 3.151], [0.166, 7.628, 2.171], [13.213, 7.193, 9.598], [6.426, 9.407, 13.024], [2.827, 4.304, 5.052], [7.138, 5.589, 4.982], [9.69, 0.71, 2.97], [3.621, 13.327, 3.451], [9.048, 6.03, 9.893], [6.648, 1.261, 7.563], [3.379, 9.97, 4.672], [13.7, 2.224, 12.965], [0.529, 1.73, 5.351], [4.011, 14.147, 6.636], [14.336, 10.968, 6.347], [1.18, 3.144, 10.614]], "Se": [[13.137, 6.713, 7.255], [8.471, 10.951, 10.373], [11.372, 2.31, 9.308], [4.363, 2.904, 12.759], [7.857, 13.129, 10.966], [9.327, 3.151, 8.416], [4.787, 2.952, 4.787], [2.008, 10.082, 11.04], [14.046, 5.609, 1.002], [12.823, 11.405, 1.8], [2.15, 2.715, 6.826], [10.805, 5.223, 4.886], [7.885, 11.085, 8.054], [0.225, 6.454, 4.29], [2.501, 12.337, 11.38], [10.598, 13.758, 8.735], [6.149, 5.813, 14.442], [14.505, 13.094, 5.123], [11.699, 10.084, 13.019], [8.466, 0.117, 6.407], [12.399, 12.311, 9.12], [9.314, 7.783, 11.508], [7.655, 7.208, 3.267], [2.486, 7.8, 1.391], [14.196, 14.464, 7.0], [11.839, 1.871, 3.369], [6.685, 9.116, 7.707], [3.815, 7.827, 3.974], [6.027, 4.85, 8.099], [1.639, 7.56, 13.66], [9.296, 8.47, 4.374], [0.85, 9.638, 4.668], [8.285, 9.74, 0.005], [5.441, 14.01, 8.558], [1.692, 3.29, 3.143], [5.407, 12.993, 5.068], [10.005, 6.613, 0.318], [8.707, 3.602, 1.662], [12.422, 9.424, 0.622], [14.122, 1.439, 0.687], [8.153, 2.654, 14.135], [13.697, 9.538, 9.308], [2.651, 12.272, 7.356], [4.03, 4.669, 14.224], [5.565, 8.038, 0.298], [2.819, 8.969, 7.789], [5.837, 4.398, 3.28], [7.467, 13.541, 14.35], [0.648, 0.942, 11.574], [1.333, 13.568, 8.716], [8.177, 10.542, 4.524], [6.916, 13.594, 2.086], [3.593, 3.428, 10.604], [0.607, 4.161, 12.716], [5.091, 11.309, 13.802], [12.317, 4.129, 10.416], [8.324, 1.774, 4.705], [9.962, 14.176, 10.974], [4.73, 9.33, 9.093], [10.826, 4.308, 12.281], [9.216, 0.556, 14.066], [9.384, 7.191, 7.75], [13.574, 3.404, 6.129], [9.761, 11.305, 13.567], [5.318, 6.414, 6.394], [9.349, 11.706, 2.843], [12.062, 10.283, 5.967], [1.003, 6.607, 10.076], [10.658, 13.299, 3.994], [1.277, 12.77, 14.529], [4.784, 0.132, 1.851], [0.635, 11.538, 1.91], [3.764, 11.108, 2.522], [6.635, 6.067, 10.005], [7.619, 2.051, 9.613], [1.689, 0.413, 0.689], [4.824, 12.469, 11.786], [10.813, 4.664, 1.376], [2.187, 6.718, 8.056], [0.635, 9.521, 12.905]]}}, "run_times": ["melt and quench on a learned NEP in LAMMPS, and an anneal on PET-MAD-S 1.6, 6 runs (100 atoms): 1,060 to 1,112 s each on 4 vCPUs (AMD EPYC).", "r²SCAN+rVV10 relaxation in VASP, 6 runs (100 atoms): 702 to 1,807 s each on 16 vCPUs (AMD EPYC).", "r²SCAN response to a field in VASP, 4 runs (100 atoms): 1,516 to 2,771 s each on 16 vCPUs (AMD EPYC).", "r²SCAN+rVV10 force constants in VASP, 4 runs (100 atoms): 641 to 797 s each on 16 vCPUs (AMD EPYC, Intel Xeon).", "r²SCAN+rVV10 elastic constants in VASP, 6 runs (100 atoms): 670 to 1,295 s each on 16 vCPUs (AMD EPYC, Intel Xeon).", "HSE06 levels in VASP, 4 runs (100 atoms): 217 to 262 s each on 16 vCPUs (AMD EPYC).", "r²SCAN optical spectrum in VASP, 4 runs (100 atoms): 428 to 888 s each on 16 vCPUs (AMD EPYC)."]}